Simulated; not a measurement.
{"formula": "(N2)(AsF5)", "space_group": "P1", "property": "band gap", "method": {"name": "HSE06, without phonons or spin–orbit coupling, but for the values that name the coupling", "program": "dft", "known_error": "In our tests on crystals of molecules or rare-gas atoms, HSE06's gap was 2 to 4.6 eV narrower than our G₀W₀'s and 3.8 narrower than one measured band gap, though 0.3 above one edge of absorption."}, "notes": ["Coordinates of k are in the reciprocal axes of the conventional cell."], "caution": "The crystal's structure or ground state is in some doubt; see the notes after the results.", "values": {"band_gap_eV": 7.93, "gap_type": "indirect", "valence_top_at": "zone-boundary point k = (0.5, 0.5, 0.5)", "conduction_bottom_at": "Γ", "least_direct_gap_eV": 8.13, "least_direct_gap_at": "Γ", "band_gap_with_spin_orbit_eV": 7.93}, "structure": {"cell": {"a": 4.715, "b": 5.672, "c": 5.028, "alpha": 88.59, "beta": 76.14, "gamma": 88.48}, "sites": [["As", "1a", 0, 0, 0], ["N", "1a", 0.5925, 0.5072, 0.5001], ["N", "1a", 0.7201, 0.4958, 0.6552], ["F", "1a", 0.1477, 0.2579, 1.0475], ["F", "1a", 0.2034, -0.0052, 0.6698], ["F", "1a", 0.1567, 0.744, 0.0714], ["F", "1a", 0.6926, 0.9938, 0.8847], ["F", "1a", 0.7892, 1.0074, 0.3271]], "relaxed_in": "r²SCAN+rVV10", "starting_structure": "a calculated one from the Alexandria database"}, "ground_state": {"method": "r²SCAN+rVV10", "program": "dft", "energy_above_hull_meV_per_atom": 14, "band_gap_eV": 6.37, "magnetic_order": "none"}, "notes_on_the_results": {"notes": ["Spin–orbit coupling doesn't change the gap in r²SCAN on this structure, and so is taken not to change HSE06's.", "The remaining notes are on the crystal's structure and ground state.", "The crystal's relaxation moved far from the starting structure."]}, "run_times": {"this_property": ["HSE06 single point with band energies (8 atoms, 48 k-points, bands at 6 k-points): 9 s on 16 vCPUs (Intel Xeon).", "r²SCAN single point, 2 runs (8 atoms): 15 s (72 k-points) and 20 s (300 k-points) on 4 vCPUs (Intel Xeon).", "r²SCAN single point with band energies (8 atoms, 72 k-points, bands at 234 k-points): 7 s on 16 vCPUs (Intel Xeon).", "r²SCAN single point with band energies (8 atoms, 72 k-points, bands at 37 k-points): 10 s on 4 vCPUs (Intel Xeon).", "r²SCAN+SOC single point with band energies (8 atoms, 72 k-points, with a search for the band edges over many further k-points): 24 s on 16 vCPUs (Intel Xeon).", "Together these used 14 vCPU-minutes.", "Of these, the runs added for a study of the band edges with spin–orbit coupling (methods run: r²SCAN, r²SCAN+SOC) used 11 vCPU-minutes.", "A calculation may also rest on runs that weren't added for it."]}}